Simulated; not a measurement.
{"formula": "CaV2O6", "space_group": "C2/m", "property": "a calculation that gave no result", "of": {"calculation": "a search for hops in a learned potential", "settings": {"ion": "Ca", "by": "interstitial"}}, "method": {"name": "a search for hops in a learned potential, for the crystal as relaxed in r²SCAN", "program": "UPET 0.3.1, and the DFT code"}, "notes": ["The remaining notes are on the crystal's structure and ground state.", "In our tests on thirteen oxides of pentavalent V, the gap in r²SCAN was from 13% narrower than the measured one to 30% wider, and more often wider."], "caution": "The crystal's structure or ground state is in some doubt; see the notes after the results.", "structure": {"cell": {"a": 10.114, "b": 3.636, "c": 7.131, "beta": 103.5}, "sites": [["Ca", "2a", 0, 0, 0], ["V", "4i", 0.2362, 0, 0.6712], ["O", "4i", 0.0902, 0, 0.7284], ["O", "4i", 0.246, 0, 0.3964], ["O", "4i", 0.3601, 0, 0.874]], "relaxed_in": "r²SCAN", "starting_structure": "a calculated one from the Materials Project"}, "ground_state": {"method": "r²SCAN", "program": "dft", "energy_above_hull_meV_per_atom": 0, "magnetic_order": "none"}, "notes_on_the_results": {"notes": ["No barrier is given for interstitial Ca, since the search in the learned potential failed to reach the saddle of a hop that may decide the barrier, and a second search, in PET-OMat, gave no sound path either. So DFT had no sound path to calculate. The search ran in the learned potential PET-MAD, in a supercell of 54 atoms that repeats every 9.5 Å, with the crystal's lattice held. The interstitial and its saddles were then relaxed again in a cell of 324 atoms (16.1 Å), whose energies are given. The potential has no notion of charge. The interstitial is at (0.00, 0.50, 0.50), with 8 O at 2.40 to 2.64 Å and 6 V at 3.22 to 3.26 Å. Energies are counted from the interstitial's lowest form. The lowest hop is one of 3.64 Å along b, with its saddle at 1.90 eV. Of 4 candidate hops, 1 was followed to a saddle. As the potential relaxes them, without DFT, the hops that it followed to a saddle cross the crystal along b at 1.90 eV, which is at best an upper limit. That figure doesn't count as a value. Halfway along, and roughly relaxed by the potential in the smaller cell, one hop whose saddle wasn't reached lies at 0.37 eV. The search broke down there, so that is no result. Its band had its highest image at 7.58 eV when given up, which is no result either. The search was then repeated with PET-OMat as the potential. As the potential relaxes them, without DFT, the hops that it followed to a saddle cross the crystal along c at 1.81 eV, which fails a check and may be far off. That figure doesn't count as a value. Halfway along, and roughly relaxed by the potential in the smaller cell, one hop whose saddle wasn't reached lies at 2.14 eV. The search broke down there, so that is no result. Its band had its highest image at 2.97 eV when given up, which is no result either. Every barrier, place, length and energy here, but the perfect crystal's, comes from structures that the learned potential relaxed and DFT didn't. Fixed settings of the search for hops, unless a run says otherwise: BFGS relaxes the defect's forms to 0.015 eV/Å or for 150 steps, whichever comes first. A band starts with 5 to 9 images between its ends, and has springs of 1 eV/Å² and the improved tangent. FIRE moves it to 0.3 eV/Å or for 25 steps, and then, with its top image climbing and looser limits for the others, to 0.04 eV/Å or for 80 steps. A band that passes a resting place is split there. A top image that hasn't settled is then moved on its own, by BFGS. A hop is given up if its ends relax to other places, if over 0.12 eV/Å is left on its top image, or if an atom jumps over 2.2 Å between images. In a larger cell BFGS relaxes each form and saddle to 0.01 eV/Å or for 110 steps, with a saddle kept from moving along its band. Any band still running 120 minutes into the search is stopped, and so is any relaxation at 180 minutes. Within one search, any second potential only recalculates the energies, with no atom moved, and its figures aren't given here.", "The remaining notes are on the crystal's structure and ground state.", "Only estimates put some other structures of this formula higher, so one may still be lower. They rest partly on stored DFT results in the DFT code's r²SCAN and the DFT code's r²SCAN+rVV10, shifted by a fit to the scale of the DFT code's r²SCAN, and partly on a structure that a learned potential relaxed, and DFT didn't."]}, "run_times": {"this_calculation": ["The learned potential PET-MAD, relaxations and nudged elastic bands for an interstitial's hops (55 atoms, at least 1 path, minima and saddles relaxed again with 325 atoms): 12 min on 16 vCPUs (AMD EPYC).", "The learned potential PET-OMat, relaxations and nudged elastic bands for an interstitial's hops (55 atoms, at least 14 paths, minima and saddles relaxed again with 325 atoms): 46 min on 16 vCPUs (Intel Xeon).", "Together these used 16 vCPU-hours."]}}